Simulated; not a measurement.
{"formula": "C30H32N2O2S2Si2", "space_group": "P-1", "property": "orbital make-up of the electronic states", "method": {"name": "r²SCAN+rVV10, with Löwdin's projections of the states", "program": "our DFT code", "known_error": "In our tests on 61 crystals, our DFT code and VASP agreed within 0.05 eV on a centre and 1 point on a share nine times in ten, but another choice of orbitals often changes a share by 10 to 60% of itself, and typically moves a centre by 0.1 eV, or by 0.3 for an early metal's d and 0.7 for a metal's p."}, "notes": ["Our DFT code projects the states on free atoms' orbitals, made orthogonal by Löwdin's method, and our own script averages over energy, so counts and shares are approximate.", "A shell's centre is the mean energy of the middle 80% of its filled states, over all its element's atoms, and its marks are the means around their 10% and 90% points. Its count includes its share of the bonds, so a formally empty shell has one too.", "What a shell has below the lowest energy that is counted, as in the 2s bands of N, O and F, is left out, so its count can be short.", "Energies are from the valence-band top, and states are counted down to −12 eV. A shell may have gaps between its marks, so its centre is a mean and needn't be a level. Weight in a distant band can pull a mark far out, and the centre too.", "The shares of the highest filled and the lowest empty state are means over any states that are degenerate with them. Those within 0.3 eV can differ, since a flatter band nearby can outweigh that state.", "The rest of the states lies in shells that aren't named, such as most elements' outer s, or in no orbital, as between the atoms."], "caution": "The crystal's structure or ground state is in some doubt; see the notes after the results.", "values": {"filled_shells": {"N 2p": {"electrons_per_atom": 3.5, "centre_eV": -4.23, "lower_mark_eV": -9.4, "upper_mark_eV": -1.7}, "H 1s": {"electrons_per_atom": 0.6, "centre_eV": -5.33, "lower_mark_eV": -8.5, "upper_mark_eV": -3.4}, "Si 3p": {"electrons_per_atom": 1.5, "centre_eV": -3.88, "lower_mark_eV": -6.8, "upper_mark_eV": -2.4}, "C 2p": {"electrons_per_atom": 2.9, "centre_eV": -5.01, "lower_mark_eV": -9.3, "upper_mark_eV": -1.7}, "O 2p": {"electrons_per_atom": 4.1, "centre_eV": -5.09, "lower_mark_eV": -8.5, "upper_mark_eV": -1.6}, "S 3p": {"electrons_per_atom": 3.7, "centre_eV": -4.13, "lower_mark_eV": -7.8, "upper_mark_eV": -1.7}}, "shares_within_0.3_eV_of_the_valence_band_top_percent": {"C 2p": 81, "O 2p": 8, "S 3p": 7, "N 2p": 2, "H 1s": 1, "the rest": 2}, "shares_within_0.3_eV_of_the_conduction_band_bottom_percent": {"C 2p": 59, "S 3p": 22, "N 2p": 14, "Si 3p": 1, "H 1s": 1, "the rest": 4}, "shares_of_the_highest_filled_state_percent": {"C 2p": 82, "S 3p": 7, "O 2p": 7, "N 2p": 1, "H 1s": 1, "the rest": 2}, "shares_of_the_lowest_empty_state_percent": {"C 2p": 61, "S 3p": 20, "N 2p": 13, "H 1s": 1, "Si 3p": 1, "O 2p": 1, "the rest": 4}}, "structure": {"cell": {"a": 5.524, "b": 11.497, "c": 11.81, "alpha": 98.89, "beta": 98.33, "gamma": 96.85}, "sites": [["N", "2i", 0.2045, 0.4616, 0.4047], ["H", "2i", 0.0624, 0.5959, 0.9394], ["H", "2i", 0.059, 0.8817, 0.8485], ["H", "2i", 0.1262, 0.7251, 0.0497], ["H", "2i", 0.1069, 0.3929, 0.9415], ["H", "2i", 0.075, 0.9919, 0.1035], ["H", "2i", 0.0941, 0.7033, 0.7017], ["H", "2i", 0.1987, 0.0834, 0.2394], ["H", "2i", 0.1097, 0.9148, 0.5554], ["H", "2i", 0.3141, 0.3712, 0.7659], ["H", "2i", 0.3112, 0.5247, 0.1073], ["H", "2i", 0.3925, 0.0118, 0.5778], ["H", "2i", 0.4134, 0.1916, 0.918], ["H", "2i", 0.3704, 0.8857, 0.6463], ["H", "2i", 0.3986, 0.8375, 0.1909], ["H", "2i", 0.4775, 0.81, 0.831], ["H", "2i", 0.4548, 0.9413, 0.0985], ["Si", "2i", 0.1829, 0.0476, 0.7483], ["C", "2i", 0.0275, 0.0449, 0.18], ["C", "2i", 0.0261, 0.1667, 0.6979], ["C", "2i", 0.0179, 0.3439, 0.0003], ["C", "2i", 0.0551, 0.7475, 0.3343], ["C", "2i", 0.0565, 0.5296, 0.3502], ["C", "2i", 0.1512, 0.6513, 0.3731], ["C", "2i", 0.1736, 0.5292, 0.7244], ["C", "2i", 0.2256, 0.6541, 0.7436], ["C", "2i", 0.2712, 0.9565, 0.62], ["C", "2i", 0.346, 0.4674, 0.7796], ["C", "2i", 0.3919, 0.3495, 0.1303], ["C", "2i", 0.4059, 0.5247, 0.4669], ["C", "2i", 0.4381, 0.7136, 0.815], ["C", "2i", 0.4622, 0.1227, 0.8543], ["C", "2i", 0.4396, 0.4735, 0.1482], ["O", "2i", 0.1895, 0.2832, 0.0619], ["S", "2i", 0.4333, 0.6755, 0.4655]], "relaxed_in": "r²SCAN+rVV10", "starting_structure": "a measured one from the Crystallography Open Database"}, "ground_state": {"method": "r²SCAN+rVV10", "program": "our DFT code", "energy_above_hull_meV_per_atom": 285, "magnetic_order": "none"}, "notes_on_the_results": {"notes": ["The remaining notes are on the crystal's structure and ground state.", "Its volume ends 6% smaller than in the measured structure from which it began. The calculation leaves out thermal and zero-point expansion.", "In our tests on crystals of molecules, so narrow a gap in r²SCAN+rVV10 was typically 25 to 40% narrower than HSE06's, which may itself be too narrow."]}, "run_times": {"this_property": ["Our DFT code, r²SCAN+rVV10 single point with density of states (70 atoms, 45 k-points, 250-point k-mesh for the density of states): 6.2 min on 16 vCPUs (Intel Xeon)."]}}